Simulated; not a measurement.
{"formula": "Au3Al", "space_group": "C2/m", "property": "band gap", "method": {"name": "HSE06, without phonons or spin–orbit coupling", "program": "dft", "known_error": "In our tests HSE06 closed several narrow gaps, of up to 0.3 eV, and an optical one of 0.75 eV. A zero can also be false where the real crystal has a lower symmetry."}, "caution": "The crystal's structure or ground state is in some doubt; see the notes after the results.", "structure": {"cell": {"a": 9.835, "b": 3.333, "c": 4.444, "beta": 111.61}, "sites": [["Au", "2a", 0, 0, 0], ["Au", "4i", 0.2181, 0, 0.7222], ["Al", "2d", 0, 0.5, 0.5]], "relaxed_in": "r²SCAN", "starting_structure": "a calculated one from the Alexandria database"}, "values": {"band_gap_eV": 0.0, "band_gap_with_spin_orbit_eV": null}, "ground_state": {"method": "r²SCAN", "program": "dft", "energy_above_hull_meV_per_atom": 38, "band_gap_eV": 0.0, "band_gap_with_spin_orbit_eV": 0.0, "magnetic_order": "none"}, "notes_on_the_results": {"notes": ["HSE06 with spin–orbit coupling wasn't run, since so plain a metal would have no gap with it either.", "The remaining notes are on the crystal's structure and ground state.", "Another structure of this formula, one built by analogy with a form of Ag₃Al, in space group R3, lies 9 meV per atom below the crystal."]}, "run_times": {"this_property": ["HSE06 single point with band energies (4 atoms, 243 k-points, bands at 9 k-points): 11 s on 16 vCPUs (AMD EPYC)."]}}